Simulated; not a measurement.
{"step": "Mo(NH3)(PF3)4* → Mo(NH3)(PF3)3* + PF3*", "face": "β-Mo₂N(001)", "about": "Part of a network of reactions for the thermal atomic layer deposition of Mo2N on itself. The slab was cut from the crystal at rev-vdW-DF2's lattice (a = 4.244, c = 7.987 Å), and is 10.3 Å thick, with its lowest 67% of atoms held and Mo and N outermost. In rev-vdW-DF2 it had the lowest surface energy of 12 endings with the film's own formula, of 8 low-index faces that aren't polar, each in its smallest cell. In rev-vdW-DF2's tests of this slab with Cl, CO and an adatom, a finer k-mesh than the energies' moved an energy of adsorption by up to 0.03 eV (1.3%), a wider cell (where the site was the same) by 0.01 eV (0.4%), and more held layers by 0.01 eV (0.6%), where the percentages are of those energies' mean size. In rev-vdW-DF2 3.5% of the bulk crystal's phonon modes are imaginary, down to 125i cm⁻¹, so it may distort, though this slab didn't. By that functional's static energies this ending would take up more N wherever the film is stable, so a lone fragment here binds to a face that would probably be partly covered. Vibrations are taken on a rigid slab, so by the reduced mass the stretch of a bond to one of its N, other than H's, can be a quarter or more too low. The film is taken to be this form of the crystal, though it may grow in another, or be amorphous.", "method": "Plane-wave PAW DFT in our DFT code. rev-vdW-DF2 made the structures and vibrations, from starts that learned potentials proposed, and r²SCAN+rVV10, optB88-vdW and RPBE are single points on those structures. optB88-vdW is close kin to rev-vdW-DF2, so their agreement shows little, and RPBE has no dispersion, so it binds large fragments too weakly. A star marks what is adsorbed. Each fragment is alone in its cell on a clean face, where a film that grows is crowded and rough. Energies are electronic, with no zero-point energy unless they say so. The slab is Mo108N54, with its lowest 108 atoms held, in a cell of 1.62 nm² by 30 Å, with a dipole correction. Its k-mesh is 2×2 shifted for structures and 2×2 shifted for energies, which are extrapolated from a Gaussian smearing of 0.2 eV. Each energy had a search for lower electronic states. rev-vdW-DF2's also tested for a magnet, and the other methods have spin only where it found one. Wavenumbers are with the slab held still, so by the reduced mass the stretch of a bond to one of its atoms is too low, by up to about half where that atom is much the lighter. Reactants and products are each at their lowest found, and apart, from runs that aren't among those timed here. Atoms count as bonded within 1.22 times the sum of their covalent radii plus 0.1 Å, and hollows of different stacking aren't told apart.", "search": "The learned potential PET-MAD began 36 scans and 80 guesses with the bonds half made, and refined the lowest. Another learned potential climbed from 32 copies of the lowest tops. DFT tried 3 of the lowest paths, and a lower one may exist. Moves between sites and conformers are taken to be faster than the step. One calculator jumped between all these structures, which is the likely cause of any warning on its trajectory's energy.", "known_errors": ["Against 15 barriers of small molecules on Ru, Rh, Ir and NiAl, derived from measurements (three are those of functionals that match molecular beams, one of them RPBE), the mean absolute error was 0.41 eV (46% of the mean size) in rev-vdW-DF2, 0.50 (55%) in r²SCAN+rVV10, 0.35 (39%) in optB88-vdW and 0.16 (18%) in RPBE. On average rev-vdW-DF2 put the 7 from the gas 0.56 eV (77%) too low, the 5 splittings on the surface 0.29 eV (31%) too low and the 3 recombinations 0.28 eV (22%) too high. In rev-vdW-DF2, 29 differences between them of over 0.2 eV (0.87 on average) were 58% off, and 86% had the right sign. So rev-vdW-DF2 missed our pass mark (0.2 eV and 25%, with differences under 50% off and 85% right in sign). RPBE met it. Trends between faces are barely tested. No measured case had a halogen, a precursor or a large ligand, or was on Mo or a silicide.", "In all 26 whole reactions that were checked against tabulated enthalpies (of metal halides, carbonyls and RuO₄), all four methods put the way from the gaseous precursor to the film too far uphill, by a mean 1.6 to 1.9 eV a molecule (47% to 57% of the mean size). Their spread doesn't show this error, and how it's shared among the steps is unknown.", "A random 162 steps were searched again on PET-MAD alone, about three times as hard and from another seed. In rev-vdW-DF2 its top was over 0.1 eV lower (about 14% of a typical barrier) in 24, and that much higher in 11. Only 10 of the lower ones were converged saddles that lead to the products, and those were at most 0.5 eV lower.", "As a test of the program alone, VASP made r²SCAN+rVV10 single points on the same structures for 1099 steps of smaller fragments without spin. Its barriers differed from our DFT code's by a mean 0.004 eV (0.6% of their mean size), and by at most 0.03."], "outcome": "On the lowest proposed path DFT couldn't converge this step's saddle, so the barrier is only an estimate, which may be too high or too low. The top is no stationary point: DFT relaxed it with its reacting coordinates held where PET-MAD's path was highest, and with springs on any other bond within the adsorbate that was about to part. Its distances from the slab were held too, as a first relaxation slid away from that point or was otherwise unsound. ", "reaction_energy_eV": {"rev-vdW-DF2": -1.23, "r²SCAN+rVV10": -1.27, "optB88-vdW": -1.11, "RPBE": -0.97, "range": "0.30 eV, 26% of their mean size (0.16 eV without RPBE)", "signs": "agree"}, "in_rev-vdW-DF2": {"apart": {"Mo(NH3)(PF3)4*": "Mo to 2 Mo; F to 1 Mo (×3)", "Mo(NH3)(PF3)3*": "Mo to 4 Mo; F to 1 Mo (×2); P to 1 Mo", "PF3*": "F to 1 Mo; P to 2 Mo"}, "at_the_top": {"bonds_to_the_slab_Å": {"Mo1–Mo(s)": [2.93], "F6–Mo(s)": [2.28], "F13–Mo(s)": [2.47], "F16–Mo(s)": [2.44]}, "own_bonds_Å": {"Mo1–P3": 2.37, "F2–P3": 1.63, "P3–F4": 1.6, "P3–F5": 1.6, "Mo1–P7": 2.35, "F6–P7": 1.67, "P7–F8": 1.62, "P7–F9": 1.6, "Mo1–P11": 2.33, "F10–P11": 1.59, "P11–F12": 1.61, "P11–F13": 1.64, "Mo1–P15": 2.35, "F14–P15": 1.63, "P15–F16": 1.65, "P15–F17": 1.61, "Mo1–N18": 2.42}, "bader_charge_e": -0.94, "bader_charges_e": {"Mo1": 0.61, "F2": -0.79, "P3": 1.99, "F4": -0.82, "F5": -0.81, "F6": -0.8, "P7": 1.94, "F8": -0.79, "F9": -0.82, "F10": -0.81, "P11": 1.99, "F12": -0.8, "F13": -0.82, "F14": -0.82, "P15": 2.03, "F16": -0.81, "F17": -0.79, "N18": -1.02}, "work_function_eV": {"clean": 4.16, "with_it": 3.84}, "d_band_centre_of_the_bonded_atoms_when_clean_eV": -0.31, "largest_move_of_a_slab_atom_Å": 0.15, "wavenumbers_cm-1": "24 28 37 56 61 64 69 82 86 89 103 107 111 135 136 142 170 184 194 196 197 203 205 215 223 227 231 258 279 285 299 306 318 327 360 372 377 386 394 472 478 483 496 592 625 633 641 657 674 678 720 735 745 755 771 781 795 1185 1598 1615 3375 3481 3489", "structure_Å": "Mo1 0.00 0.00 2.46; F2 -0.64 -2.52 4.51; P3 -0.70 -2.22 2.91; F4 0.15 -3.53 2.56; F5 -2.18 -2.80 2.79; F6 2.84 -2.24 2.00; P7 2.20 -0.82 2.58; F8 2.53 -1.31 4.09; F9 3.56 0.00 2.47; F10 -2.69 2.25 2.81; P11 -2.18 0.75 2.82; F12 -2.74 0.46 4.30; F13 -3.49 0.06 2.12; F14 0.47 3.60 2.14; P15 1.00 2.13 2.58; F16 2.54 2.42 2.08; F17 1.36 2.62 4.07; N18 0.18 0.04 4.88; H19 0.76 -0.74 5.20; H20 -0.75 -0.07 5.29; H21 0.59 0.91 5.22; Mo(s) 1.05 -0.07 -0.27; Mo(s) 3.17 -2.16 -0.26; Mo(s) -3.25 -0.04 -0.33; Mo(s) 3.18 2.11 -0.26"}}, "notes": ["Whatever has over nine atoms other than H is in a wider cell than the rest. Each energy is taken against its own cell's clean slab."], "run_times": ["a search for a fragment's poses with the learned potential PET-MAD (183 atoms): 3,730 s on 16 vCPUs (AMD EPYC).", "a search for a step's saddles with the learned potential PET-MAD (183 atoms): 7,582 s on 16 vCPUs (Intel Xeon).", "rev-vdW-DF2 search for a saddle and its ends in our DFT code, with the learned potential PET-MAD choosing the steps (183 atoms): 5,058 s on 16 vCPUs (AMD EPYC).", "rev-vdW-DF2 relaxation of a slab in our DFT code (162 atoms): 446 s on 16 vCPUs (Intel Xeon).", "rev-vdW-DF2 single point on a slab in our DFT code, with a search for lower electronic states, 3 runs (162 to 183 atoms): 199 to 3,504 s each on 16 vCPUs (AMD EPYC, Intel Xeon).", "r²SCAN+rVV10 single point on a slab in our DFT code, with a search for lower electronic states, 2 runs (162 to 183 atoms): 360 to 519 s each on 16 vCPUs (AMD EPYC, Intel Xeon).", "optB88-vdW single point on a slab in our DFT code, with a search for lower electronic states, 2 runs (162 to 183 atoms): 104 to 121 s each on 16 vCPUs (AMD EPYC).", "RPBE single point on a slab in our DFT code, with a search for lower electronic states, 2 runs (162 to 183 atoms): 101 to 166 s each on 16 vCPUs (Intel Xeon).", "searches for saddles and their ends with a learned potential, and not DFT (183 atoms): 25 s on one shared H100.", "rev-vdW-DF2 relaxation of a held top in our DFT code, with the learned potential PET-MAD choosing the steps (183 atoms): 348 s on 16 vCPUs (AMD EPYC).", "rev-vdW-DF2 force constants of an adsorbate by finite differences in our DFT code, 4 runs (183 atoms): 1,960 to 3,966 s each on 16 vCPUs (AMD EPYC, Intel Xeon)."]}